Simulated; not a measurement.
{"formula": "Mg16PdAl12", "space_group": "R3m", "property": "Bader charges", "method": {"name": "r²SCAN, with Bader's analysis of the density", "program": "our DFT code", "known_error": "In our tests on over 100 crystals, our DFT code's and VASP's mean charges of an element differed by 0.01 e in the median, and by about 0.3 e at most, in perchlorates, where our DFT code's match a calculation with all the electrons."}, "notes": ["Sites are numbered by element in the order of the structure's list, and are given only where an element's atoms differ by 0.05 e or more.", "A Bader charge is not an oxidation state: in a salt it's usually smaller, and in an alloy it also counts how the atoms share the space.", "Our own script averages the atoms' charges, and gives any maximum of the density on a bond between two like atoms of a non-metal or metalloid to those atoms.", "Electrons between the atoms, as in an electride, count as an atom's unless the density has a maximum there."], "values": {"mean_charges_e": {"Mg": 1.39, "Pd": -1.89, "Al": -1.7}, "charges_of_unlike_sites_e": {"Mg1": 1.54, "Mg2": 1.43, "Mg3": 1.42, "Mg4": 1.31, "Mg5": 1.38, "Al1": -1.67, "Al2": -2.03, "Al3": -1.55}, "mean_basin_volumes_Å3": {"Mg": 8.0, "Pd": 29.6, "Al": 33.6}}, "structure": {"cell": {"a": 14.556, "c": 9.165}, "sites": [["Mg", "3a", 0, 0, 0], ["Mg", "9b", 0.0923, 0.9077, 0.4955], ["Mg", "9b", 0.1174, 0.8826, 0.8937], ["Mg", "9b", 0.1985, 0.8015, 0.1275], ["Mg", "18c", 0.0412, 0.359, 0.3725], ["Pd", "3a", 0, 0, 0.2843], ["Al", "9b", 0.2059, 0.7941, 0.616], ["Al", "9b", 0.2702, 0.7298, 0.3861], ["Al", "18c", 0.0001, 0.1822, 0.1925]], "relaxed_in": "r²SCAN", "starting_structure": "a calculated one from the Alexandria database"}, "ground_state": {"method": "r²SCAN", "program": "our DFT code", "energy_above_hull_meV_per_atom": 37, "magnetic_order": "none"}, "notes_on_the_results": {"notes": ["The remaining notes are on the crystal's structure and ground state.", "Another structure of this formula, one from the Materials Project in space group Cm, lies 16 meV per atom below the crystal."]}, "run_times": {"this_property": ["Our DFT code, r²SCAN single point with Bader charges (29 atoms, 6×6×6 k-mesh): 38 s on 16 vCPUs (Intel Xeon)."]}}